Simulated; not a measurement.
{"formula": "C9H11N3O2S", "space_group": "Cc", "property": "orbital make-up of the electronic states", "method": {"name": "r²SCAN+rVV10, with Löwdin's projections of the states", "program": "our DFT code", "known_error": "In our tests on 61 crystals, our DFT code and VASP agreed within 0.05 eV on a centre and 1 point on a share nine times in ten, but another choice of orbitals often changes a share by 10 to 60% of itself, and typically moves a centre by 0.1 eV, or by 0.3 for an early metal's d and 0.7 for a metal's p."}, "notes": ["Our DFT code projects the states on free atoms' orbitals, made orthogonal by Löwdin's method, and our own script averages over energy, so counts and shares are approximate.", "A shell's centre is the mean energy of the middle 80% of its filled states, over all its element's atoms, and its marks are the means around their 10% and 90% points. Its count includes its share of the bonds, so a formally empty shell has one too.", "Energies are from the valence-band top, and states are counted down to −12 eV. A shell may have gaps between its marks, so its centre is a mean and needn't be a level. Weight in a distant band can pull a mark far out, and the centre too.", "The shares of the highest filled and the lowest empty state are means over any states that are degenerate with them. Those within 0.3 eV can differ, since a flatter band nearby can outweigh that state.", "The rest of the states lies in shells that aren't named, such as most elements' outer s, or in no orbital, as between the atoms.", "The remaining notes are on the crystal's structure and ground state.", "In a crystal of molecules, the gap in r²SCAN+rVV10 was typically 35 to 45% narrower than by G₀W₀ in our tests."], "caution": "Some of these results are doubtful; see the notes after them.", "values": {"filled_shells": {"C 2p": {"electrons_per_atom": 2.6, "centre_eV": -5.59, "lower_mark_eV": -9.9, "upper_mark_eV": -1.5}, "H 1s": {"electrons_per_atom": 0.6, "centre_eV": -6.69, "lower_mark_eV": -10.5, "upper_mark_eV": -3.4}, "O 2p": {"electrons_per_atom": 4.6, "centre_eV": -5.55, "lower_mark_eV": -9.9, "upper_mark_eV": -1.9}, "N 2p": {"electrons_per_atom": 3.4, "centre_eV": -5.82, "lower_mark_eV": -10.2, "upper_mark_eV": -1.0}, "S 3p": {"electrons_per_atom": 4.4, "centre_eV": -1.52, "lower_mark_eV": -4.8, "upper_mark_eV": -0.3}}, "shares_within_0.3_eV_of_the_valence_band_top_percent": {"C 2p": 39, "N 2p": 26, "S 3p": 22, "O 2p": 11, "H 1s": 1, "the rest": 2}, "shares_within_0.3_eV_of_the_conduction_band_bottom_percent": {"C 2p": 63, "N 2p": 23, "O 2p": 5, "S 3p": 4, "H 1s": 1, "the rest": 4}, "shares_of_the_highest_filled_state_percent": {"C 2p": 44, "N 2p": 24, "S 3p": 21, "O 2p": 9, "H 1s": 1, "the rest": 2}, "shares_of_the_lowest_empty_state_percent": {"C 2p": 63, "N 2p": 23, "O 2p": 4, "S 3p": 4, "H 1s": 1, "the rest": 4}}, "structure": {"cell": {"a": 17.499, "b": 4.653, "c": 12.188, "beta": 106.96}, "sites": [["C", "4a", 0, 0.0094, 0], ["C", "4a", 0.0726, 0.2858, 0.3969], ["C", "4a", 0.2079, 0.4134, 0.246], ["C", "4a", 0.2365, 0.3608, 0.1521], ["C", "4a", 0.2439, 0.38, 0.8248], ["C", "4a", 0.3003, 0.4821, 0.637], ["C", "4a", 0.3091, 0.2187, 0.8132], ["C", "4a", 0.3355, 0.2709, 0.716], ["C", "4a", 0.348, 0.02, 0.9016], ["H", "4a", 0.056, 0.3641, 0.3089], ["H", "4a", 0.0701, 0.4597, 0.4555], ["H", "4a", 0.1339, 0.2042, 0.4199], ["H", "4a", 0.1575, 0.2898, 0.2539], ["H", "4a", 0.1611, 0.056, 0.0976], ["H", "4a", 0.2217, 0.3367, 0.8976], ["H", "4a", 0.3226, 0.4773, 0.0644], ["H", "4a", 0.3268, -0.0122, 0.4775], ["H", "4a", 0.4151, -0.0204, 0.7617], ["H", "4a", 0.435, 0.2236, 0.5697], ["H", "4a", 0.4876, 0.4601, 0.3298], ["O", "4a", 0.2031, 0.1576, 0.0738], ["O", "4a", 0.396, 0.1164, 0.6974], ["N", "4a", 0.0166, 0.0624, 0.4036], ["N", "4a", 0.4077, 0.139, 0.3961], ["N", "4a", 0.4432, 0.2904, 0.4941], ["S", "4a", 0.047, 0.1398, 0.6293]], "relaxed_in": "r²SCAN+rVV10", "starting_structure": "a measured one from the Crystallography Open Database"}, "ground_state": {"method": "r²SCAN+rVV10", "program": "our DFT code", "energy_above_hull_meV_per_atom": 220, "magnetic_order": "none"}, "notes_on_the_results": {"notes": ["What a shell has below the lowest energy that is counted, as in the 2s bands of N, O and F, is left out, so its count can be short. That limit may run through a band here, so the marks and centres of H 1s and N 2p may depend on it."]}, "run_times": {"this_property": ["Our DFT code, r²SCAN+rVV10 single point with density of states (52 atoms, 108 k-points, 845-point k-mesh for the density of states): 2.8 min on 16 vCPUs (AMD EPYC)."]}}